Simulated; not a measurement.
{"formula": "La6As2SeS3", "space_group": "C2/m", "property": "plasma frequency and Fermi velocity", "method": {"name": "r²SCAN+rVV10", "program": "The DFT code and BoltzTraP2 26.3.1", "known_error": "In our tests on 28 metals, its plasma frequencies missed the measured ones by 13% in the median and were mostly too high, most of all in the magnets Fe and FeSn, at 1.7 and 2.6 times the measured."}, "notes": ["BoltzTraP2 interpolated the bands from 12178 irreducible k-points. The sums over the Fermi surface are at 300 K, without spin–orbit coupling. The plasma frequency is Drude's, unscreened. All electrons are taken to have one mean free path λ, which isn't calculated. Correlations that make electrons heavier are left out."], "values": {"plasma_frequency_eV": 3.78, "rms_fermi_velocity_1e5_m_per_s": 5.89, "resistivity_times_mean_free_path_1e-16_ohm_m2": 21.2, "lowest_plasma_frequency_eV": 3.62, "highest_plasma_frequency_eV": 3.87, "resistivity_times_mean_free_path_along_best_axis_1e-16_ohm_m2": 20.1, "resistivity_times_mean_free_path_along_worst_axis_1e-16_ohm_m2": 22.6}, "structure": {"cell": {"a": 18.486, "b": 4.258, "c": 8.477, "beta": 103.01}, "sites": [["La", "4i", 0.1663, 0, 0.585], ["La", "4i", 0.1697, 0, 0.0827], ["La", "4i", 0.4991, 0, 0.2587], ["As", "4i", 0.3343, 0, 0.6686], ["Se", "2a", 0, 0, 0], ["S", "2c", 0, 0, 0.5], ["S", "4i", 0.3338, 0, 0.1661]], "relaxed_in": "r²SCAN+rVV10", "starting_structure": "a calculated one from the Alexandria database"}, "ground_state": {"method": "r²SCAN+rVV10", "program": "dft", "energy_above_hull_meV_per_atom": 7, "magnetic_order": "none"}, "notes_on_the_results": {"notes": ["The plasma frequency is 3.87 eV at 23° from [10−1], 3.83 along b and 3.62 at 19° from [101], with a root mean square of 3.78. On their own k-mesh, these sums have 0.43 states per eV and atom at the Fermi level.", "The resistivity times λ is 20.1 × 10⁻¹⁶ Ω m² at 19° from [10−1], 20.9 along b and 22.6 at 23° from [101], with a harmonic mean of 21.2."]}, "run_times": {"this_property": ["r²SCAN+rVV10 single point with band energies, 20 runs (12 atoms, 162 k-points): from 21 s (bands at 80 k-points) to 92 s (bands at 1,494 k-points) on 16 vCPUs (AMD EPYC), summing to 20 min.", "BoltzTraP2, band interpolation and Boltzmann transport, 4 runs (12 atoms, 6 bands): from 3 s (205 irreducible k-points) to 10 s (1,453 irreducible k-points) on 4 vCPUs (Intel Xeon), summing to 21 s.", "BoltzTraP2, band interpolation and Boltzmann transport, 2 runs (12 atoms, 6 bands): 62 s (4,483 irreducible k-points) and 5.4 min (12,178 irreducible k-points) on 32 vCPUs (AMD EPYC).", "Together these used 8.8 vCPU-hours."]}}